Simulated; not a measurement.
{"formula": "K2Sn(NH2)6", "space_group": "R-3", "property": "surface energy and band edges", "of": {"face": "(1 0 -1 1)", "termination": "H, with NH2 at 0.70 Å beneath it as cut"}, "method": {"name": "r²SCAN on a slab, with HSE06 for the band edges that are marked so", "program": "dft", "known_error": "In our tests on ten faces, ionisation energies were on average 0.4 eV off in HSE06 and 0.8 in r²SCAN, and up to 1.1 and 1.7 too low (MgO), and seven faces' affinities 0.3 and 0.4 eV off on average, and up to 0.9 and 1.2; the surface energy is untested."}, "notes": ["The cut breaks 4.6 K–N (2.93 Å) bonds per nm², for the two new faces together.", "The slab is bare and stoichiometric. A learned potential (PET-OMat) chose its cut and starting positions, from which r²SCAN relaxed it, with its middle held. A reconstruction may have been missed.", "The values leave out spin–orbit coupling.", "The remaining notes are on the crystal's structure and ground state.", "The gap in r²SCAN is typically 20 to 30% too narrow, by our tests."], "caution": "Some of these results are doubtful; see the notes after them.", "values": {"surface_energy_J_per_m2": 0.11, "ionisation_energy_eV": 4.63, "electron_affinity_eV": 1.67, "ionisation_energy_hse06_eV": 5.23, "electron_affinity_hse06_eV": 1.4, "gap_at_face_eV": 2.96, "tensile_surface_stress_averaged_over_directions_N_per_m": 0.1, "outer_atoms_move_out_from_slab_middle_A": {"H": 0.12}}, "structure": {"cell": {"a": 6.317, "c": 20.026}, "sites": [["K", "6c", 0, 0, 0.178], ["Sn", "3a", 0, 0, 0], ["N", "18f", 0.003, 0.2795, 0.0657], ["H", "18f", 0.0421, 0.7636, 0.2957], ["H", "18f", 0.0692, 0.5534, 0.2584]], "relaxed_in": "r²SCAN", "starting_structure": "a calculated one from the Materials Project", "slab": {"atoms": 63, "thickness_A": 15.8, "surface_cell": {"a": 6.32, "b": 7.61, "gamma": 114.5}}}, "ground_state": {"method": "r²SCAN", "program": "dft", "energy_above_hull_meV_per_atom": 0, "magnetic_order": "none"}, "notes_on_the_results": {"notes": ["The face is weakly bound and r²SCAN lacks long-range dispersion forces, so its surface energy may be too low."]}, "run_times": {"this_property": ["The learned potential PET-OMat, first guess at the structure, which DFT may not use (21 atoms): 13 s on 4 vCPUs (AMD EPYC).", "The learned potential PET-OMat, screening and relaxations of candidate slabs, 4 runs: from 3.1 min (at most 128 atoms, 1 face) to 17 min (at most 128 atoms, 12 faces) on 16 vCPUs (AMD EPYC), summing to 31 min.", "r²SCAN relaxation in a fixed cell, 6 runs (cell with vacuum): from 13 s (42 atoms, 9 k-points, 5 steps) to 50 s (126 atoms, 6 k-points, 8 steps) on 16 vCPUs (AMD EPYC), summing to 2.5 min.", "r²SCAN single point, 8 runs: from 7 s (21 atoms, 72 k-points) to 32 s (126 atoms, 9 k-points, cell with vacuum) on 16 vCPUs (AMD EPYC), summing to 2.2 min.", "r²SCAN single point, 4 runs: from 9 s (21 atoms, 4×4×4 k-mesh) to 17 s (42 atoms, 4 k-points, cell with vacuum) on 4 vCPUs (AMD EPYC), summing to 55 s.", "r²SCAN single point with band energies, 3 runs (cell with vacuum): from 28 s (63 atoms, 12 k-points, bands at 20 k-points) to 57 s (126 atoms, 9 k-points, bands at 17 k-points) on 16 vCPUs (AMD EPYC), summing to 2.3 min.", "r²SCAN single point with band energies, 2 runs (21 atoms, bands at 1 k-point): 7 s (36 k-points) and 8 s (50 k-points) on 4 vCPUs (AMD EPYC).", "HSE06 single point, 4 runs: from 7 s (21 atoms, 50 k-points) to 73 s (84 atoms, 4 k-points, cell with vacuum) on 16 vCPUs, summing to 2.0 min.", "Together these used 11 vCPU-hours.", "These runs were for 3 cuts of its faces together."]}}